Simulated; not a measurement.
{"subject": "Segregation of Zr in place of Al to the Σ9 (221)[1-10] symmetric tilt boundary of NiAl (CsCl type)", "series": ["Guests in place of Al at the Σ9 (221)[1-10] symmetric tilt boundary of NiAl (CsCl type), in which the guest changes", "Zr in place of Al at the grain boundaries of NiAl (CsCl type), in which the boundary changes"], "method": "Plane-wave PAW r²SCAN, at a cutoff of 480 eV, with no spin–orbit coupling, zero-point energy or entropy. The periodic cell has 168 sites and one guest for every 0.74 nm² of the boundary, 8.6 Å from its images. Its size is fixed, and its second boundary, whose atoms are held, is 13.9 Å away. The learned potential PET-MAD proposed forms at the boundary from 54 starts. r²SCAN relaxed 6 of those forms, mostly the likeliest to be lowest. The perfect crystal, in a cell of 128 sites, was searched likewise. Throughout, the perfect crystal included, the guest replaces one Al atom. It may prefer another sort of site, which isn't compared here. A guest beside a vacancy wasn't tried, and a large one may lie lower there. Relaxations ran to 0.015 eV/Å, looser than the program's default, on 5 k-points with a Gaussian smearing of 0.25 eV. Each energy is a single point on 30 k-points, at a smearing of 0.15 eV, with a search for lower electronic states, extrapolated to no smearing. In those the program solves a few k-points and interpolates to the rest, which isn't its default, and the search's trials take a coarser mesh. The other cells' meshes are about as dense. The other methods are such single points on r²SCAN's lowest structures, scaled to their own volume of NiAl: PBEsol (360 eV, lengths × 0.9993) and RPBE (360 eV, lengths × 1.0186). Neighbours are an element's atoms up to 1.25 times as far as its nearest. A Bader charge is left out where the program warned that the basins are ill-defined. A segregation energy is a form's energy less that of the guest's lowest form in the perfect crystal, so a negative one means that the boundary binds it. Whether the guest would dissolve or precipitate isn't tested.", "known_errors": "In our tests on 6 cases in conducting compounds, twice the area moved the lowest segregation energy by 0.03 eV on average (3% of the mean size, and at most 0.05 eV), and the change in the work of separation by 0.02 eV on average (2% of the mean size, and at most 0.03 eV). Harder searches on other potentials found a form over 0.05 eV lower, in the bulk or at the boundary, in 1 of 20 random cases, and on the faces in 1 of 20. The wider cells were of NiAl, RuAl and TiN, the searches were in those, ZrN and TaN, and neither had a silicide or an antisite.", "lab_check": "Too few measurements could be compared to pass or fail our segregation energies in conducting compounds. Against the only one, a loosely measured free energy in NiAl, r²SCAN bound the guest too strongly, by 438% of the measured size.", "clean_boundary": {"method": "r²SCAN", "crystal": "CsCl type", "sigma": 9, "disorientation_deg": 38.94, "energy_J_m2": 1.198, "excess_volume_A": 0.5, "roomiest_hole_radius_A": 2.11, "roomiest_hole_radius_in_the_bulk_A": 1.6, "repeat_in_coincidence_cells": 1, "found_by": "A search of 5,180 trials on interatomic potentials, ranked by the learned PET-MAD, varied the grains' slide, the boundary's number of atoms and its repeat, at the crystal's composition. r²SCAN relaxed the lowest candidates, and this is the lowest of those that ended soundly, or the simplest that ties with it. Another form lies within 3% of its energy."}, "in_the_perfect_crystal": [{"form": "in place of Al", "r²SCAN": {"site_without_the_guest": {"neighbours": "8 Ni at a mean 2.48 Å and 6 Al at a mean 2.86 Å", "Voronoi_volume_A3": 11.7}, "guest_to_neighbours_A": {"Ni": [2.56, 2.56, 2.56, 2.56, 2.56, 2.56, 2.56, 2.56], "Al": [2.92, 2.92, 2.92, 2.92, 2.92, 2.92]}, "guest_Voronoi_volume_A3": 12.8, "largest_move_of_the_host_A": 0.08, "guest_Bader_charge_e": 1.47}}], "at_the_boundary": [{"form": "in place of Al, 2.7 Å from the plane", "such_places_per_nm2": 4.06, "r²SCAN": {"site_without_the_guest": {"neighbours": "9 Ni at a mean 2.59 Å and 7 Al at a mean 3.17 Å", "Voronoi_volume_A3": 13.5}, "guest_to_neighbours_A": {"Ni": [2.58, 2.58, 2.62, 2.62, 2.63, 2.63, 2.79, 2.81, 2.83], "Al": [2.94, 2.94, 3.06, 3.21, 3.21, 3.42, 3.42]}, "guest_Voronoi_volume_A3": 14.7, "largest_move_of_the_host_A": 0.13, "segregation_energy_eV": -1.17}}, {"form": "in place of Al, 2.2 Å from the plane", "such_places_per_nm2": 4.06, "r²SCAN": {"site_without_the_guest": {"neighbours": "7 Ni at a mean 2.50 Å and 6 Al at a mean 2.87 Å", "Voronoi_volume_A3": 12.9}, "guest_to_neighbours_A": {"Ni": [2.55, 2.55, 2.57, 2.57, 2.64, 2.74, 2.85], "Al": [2.76, 2.89, 2.9, 2.9, 3.03, 3.03, 3.24]}, "guest_Voronoi_volume_A3": 14.3, "largest_move_of_the_host_A": 0.17, "guest_Bader_charge_e": 1.45, "segregation_energy_eV": -1.07}}, {"form": "in place of Al, 0.3 Å from the plane", "such_places_per_nm2": 4.06, "r²SCAN": {"site_without_the_guest": {"neighbours": "6 Ni at a mean 2.53 Å and 7 Al at a mean 2.92 Å", "Voronoi_volume_A3": 14.2}, "guest_to_neighbours_A": {"Ni": [2.54, 2.57, 2.57, 2.6, 2.67, 2.81], "Al": [2.95, 2.95, 2.98, 2.98, 3.05, 3.07, 3.07]}, "guest_Voronoi_volume_A3": 16.0, "largest_move_of_the_host_A": 0.29, "guest_Bader_charge_e": 1.5, "segregation_energy_eV": -0.95}}, {"form": "in place of Al, 0.3 Å from the plane (the roomiest site)", "such_places_per_nm2": 4.06, "r²SCAN": {"site_without_the_guest": {"neighbours": "6 Ni at a mean 2.53 Å and 7 Al at a mean 2.96 Å", "Voronoi_volume_A3": 14.5}, "guest_to_neighbours_A": {"Ni": [2.46, 2.53, 2.54, 2.6, 2.75, 2.75], "Al": [2.83, 2.96, 2.96, 3.03, 3.03, 3.16, 3.16, 3.49, 3.49]}, "guest_Voronoi_volume_A3": 15.7, "largest_move_of_the_host_A": 0.15, "guest_Bader_charge_e": 1.48, "segregation_energy_eV": -0.7}}, {"form": "in place of Al, 3.0 Å from the plane (the tightest site)", "such_places_per_nm2": 4.06, "r²SCAN": {"site_without_the_guest": {"neighbours": "9 Ni at a mean 2.57 Å and 5 Al at a mean 2.89 Å", "Voronoi_volume_A3": 12.6}, "guest_to_neighbours_A": {"Ni": [2.57, 2.57, 2.6, 2.6, 2.66, 2.66, 2.66, 2.68, 2.74], "Al": [2.84, 2.92, 2.96, 3.03, 3.03]}, "guest_Voronoi_volume_A3": 13.8, "largest_move_of_the_host_A": 0.15, "segregation_energy_eV": -0.64}}, {"form": "in place of Al, 2.3 Å from the plane", "such_places_per_nm2": 4.06, "r²SCAN": {"site_without_the_guest": {"neighbours": "7 Ni at a mean 2.50 Å and 6 Al at a mean 2.87 Å", "Voronoi_volume_A3": 12.8}, "guest_off_that_site_A": 0.5, "guest_to_neighbours_A": {"Ni": [2.55, 2.55, 2.58, 2.58, 2.65, 2.83, 2.9], "Al": [2.78, 2.88, 2.93, 2.93, 3.07, 3.07]}, "guest_Voronoi_volume_A3": 15.0, "largest_move_of_the_host_A": 0.44, "guest_Bader_charge_e": 1.46, "segregation_energy_eV": -0.54}}], "lowest_form": {"segregation_energy_eV": {"r²SCAN": -1.17, "PBEsol": -1.03, "RPBE": -0.97}, "agreement": "The methods agree on the sign. In r²SCAN, PBEsol and RPBE the boundary binds the guest. They span 0.20 eV, or 17% of the largest."}, "cohesion": {"method": "The cell is parted at a weak cut, though not the weakest, by 13 Å of vacuum, with a dipole correction, and relaxed. The change in the work of separation is the guest's energy on the faces less that in its lowest form at the boundary (Rice and Wang's measure), so a positive one strengthens it and a negative one embrittles it. This is ideal brittle parting, with no plasticity, and it matters only as far as the guest gathers there. r²SCAN relaxed 4 of the potential's forms on the faces.", "lab_check": "Too few measurements could be compared to pass or fail our changes to cohesion in conducting compounds. r²SCAN had the right sign for 0 of 2 guests that mechanical tests find to strengthen NiAl's boundaries, or for 2 of 2 with the guest left where the cut finds it. No other compound was checked.", "with_the_guest_in_its_lowest_form_on_or_just_under_either_face": {"form": "in place of Al, 1.2 Å beneath the outermost plane of a face that ends in Ni", "r²SCAN": {"site_without_the_guest": {"neighbours": "6 Ni at a mean 2.48 Å and 6 Al at a mean 2.95 Å", "Voronoi_volume_A3": 14.8}, "guest_to_neighbours_A": {"Ni": [2.44, 2.55, 2.55, 2.62, 2.71, 2.75], "Al": [2.98, 2.98, 3.0, 3.0, 3.14, 3.14, 3.64]}, "guest_Voronoi_volume_A3": 17.4, "largest_move_of_the_host_A": 0.27, "guest_Bader_charge_e": 1.52, "change_in_work_function_eV": 0.09, "segregation_energy_eV": -1.2}, "change_in_work_of_separation_eV_per_guest": {"r²SCAN": -0.04, "PBEsol": -0.01, "RPBE": 0.0}, "at_this_coverage": {"r²SCAN": {"J_m2": -0.01, "percent_of_the_clean_work": -0.2}}, "agreement": "In r²SCAN, PBEsol and RPBE the value is within 0.05 eV of zero."}, "with_the_guest_left_where_that_cut_finds_it": {"form": "in place of Al, 0.4 Å beneath the outermost plane of a face that ends in Al, though open to the vacuum", "r²SCAN": {"site_without_the_guest": {"neighbours": "6 Ni at a mean 2.50 Å and 4 Al at a mean 2.89 Å"}, "guest_off_that_site_A": 0.37, "guest_to_neighbours_A": {"Ni": [2.56, 2.56, 2.59, 2.59, 2.79, 2.81], "Al": [2.9, 2.97, 3.21, 3.22]}, "largest_move_of_the_host_A": 0.13, "guest_Bader_charge_e": 1.5, "change_in_work_function_eV": -0.21, "segregation_energy_eV": -1.19}, "change_in_work_of_separation_eV_per_guest": {"r²SCAN": -0.03, "PBEsol": 0.07, "RPBE": 0.11}, "at_this_coverage": {"r²SCAN": {"J_m2": -0.01, "percent_of_the_clean_work": -0.2}}, "agreement": "In PBEsol and RPBE it raises the work of this parting, which isn't the easiest. In r²SCAN the value is within 0.05 eV of zero. They span 0.14 eV, or 127% of the largest."}}, "structure": {"about": "The lowest form at the boundary, relaxed in r²SCAN, in Å, from the guest outwards. The boundary is normal to z.", "cell": [[6.075, 6.075, 0.0], [-6.075, 6.075, 0.0], [0.0, 0.0, 27.729]], "atoms": "Zr 0.00 0.00 0.00; Ni 2.11 -1.49 0.06; Ni -2.11 -1.49 0.06; Ni 2.09 0.72 -1.41; Ni -2.09 0.72 -1.41; Ni -2.09 1.20 1.04; Ni 2.09 1.20 1.04; Ni 0.00 2.39 -1.44; Ni 0.00 -2.09 1.88; Ni 0.00 0.61 2.76; Al 0.00 -2.92 -0.36; Al 0.00 2.61 1.37; Al 0.00 0.57 -3.01; Al 2.02 -0.77 2.37; Al -2.02 -0.77 2.37; Al 1.98 -1.47 -2.37; Al -1.98 -1.47 -2.37; Al 1.98 3.21 -0.38; Al -1.99 3.21 -0.38; Al 4.06 0.04 0.07; Al -4.06 0.04 0.06; Al 2.01 -3.49 1.37; Al -2.01 -3.49 1.37; Al 2.02 1.96 3.32; Al -2.03 1.96 3.32; Al 2.02 2.51 -2.93; Al -2.03 2.51 -2.93; Ni 2.03 -3.71 -1.37; Ni -2.04 -3.71 -1.37; Al 0.00 -1.42 4.25; Ni 0.00 -1.55 -4.25; Al 0.00 -3.58 -2.92; Ni 0.00 4.66 0.07; Ni 2.02 4.02 1.88; Ni -2.02 4.02 1.88; Ni -4.06 0.59 2.80; Ni 4.06 0.59 2.80; Ni 0.00 3.29 3.77; Ni 0.00 -4.93 1.04; Ni 0.00 2.94 -4.10; Al 4.07 0.55 -2.99; Al -4.07 0.55 -2.99; Ni -2.03 -2.78 3.77; Ni 2.03 -2.78 3.77; Ni -2.03 -0.08 4.74; Ni 2.03 -0.08 4.74; Al 0.00 4.62 -2.38; Al 0.00 -4.12 3.32; Al 2.02 -0.46 -4.91; Al -2.03 -0.46 -4.91; Al 0.00 1.26 5.18; Ni 0.00 0.85 -5.46; Ni 2.02 -3.15 -4.08; Ni -2.03 -3.15 -4.08; Ni 0.00 -5.36 -1.38; Al 0.00 5.29 2.39; Al 4.05 -1.43 4.26; Al -4.05 -1.43 4.26; Ni 4.04 -1.54 -4.26; Ni -4.04 -1.54 -4.25; Al 2.02 2.32 -5.67; Al -2.02 2.32 -5.67; Ni 2.02 2.63 5.71; Ni -2.03 2.63 5.71; Ni 0.00 -3.45 5.71; Ni 0.00 -0.78 6.64; Al -4.05 1.27 5.19; Al 4.05 1.27 5.19; Al -2.03 -2.10 6.14; Al 2.03 -2.10 6.14; Al 0.00 -3.77 -5.66; Ni -4.06 0.85 -5.47; Ni 4.05 0.85 -5.47; Al 0.00 -1.15 -6.77; Ni 2.02 -2.51 -6.39; Ni -2.02 -2.51 -6.39; Al 0.00 3.98 6.14; Ni 0.00 3.57 -6.42; Al -2.02 0.63 7.12; Al 2.03 0.63 7.12; Al 0.00 5.59 -4.93; Ni 2.03 0.27 -7.24; Ni -2.03 0.27 -7.24; Ni 0.00 6.00 4.74; Ni 0.00 1.99 7.49; Ni -4.05 -0.78 6.65; Ni 4.05 -0.78 6.65; Al 0.00 1.57 -7.77; Al 4.05 -1.15 -6.77; Al -4.05 -1.15 -6.77; Al 0.00 -2.82 8.22; Ni -4.05 1.99 7.50; Ni 4.05 1.99 7.50; Ni 0.00 -3.15 -8.18; Ni -2.03 -1.35 8.44; Ni 2.03 -1.35 8.44; Al 4.05 1.58 -7.76; Al -4.05 1.58 -7.76; Ni 2.02 2.93 -8.19; Ni -2.02 2.93 -8.19; Al 0.00 -5.44 7.12; Al 0.00 -0.04 8.98; Al -2.02 3.26 8.22; Al 2.03 3.26 8.22; Al -2.03 -1.79 -8.71; Al 2.02 -1.79 -8.71; Ni 0.00 -0.46 -9.15; Ni 0.00 -5.81 -7.26; Ni 0.00 4.73 8.43; Al 0.00 4.29 -8.72; Al -4.05 -0.04 8.99; Al 4.05 -0.04 8.99; Al 2.02 0.90 -9.63; Al -2.02 0.90 -9.63; Ni -2.02 1.06 9.63; Ni 2.03 1.06 9.63; Ni 4.05 -0.45 -9.15; Ni -4.05 -0.45 -9.15; Ni 0.00 2.66 9.80; Ni 0.00 2.25 -10.14; Ni -2.02 -3.41 9.80; Ni 2.03 -3.41 9.80; Ni 0.00 -5.02 9.63; Al 0.00 -2.49 -10.59; Al 0.00 -5.17 -9.64; Ni 2.03 -3.82 -10.13; Ni -2.03 -3.82 -10.14; Al -2.02 -1.04 10.92; Al 2.03 -1.04 10.92; Ni -2.02 -1.13 -11.11; Ni 2.03 -1.13 -11.11; Al 0.00 -2.98 10.96; Al -2.02 3.59 -10.59; Al 2.03 3.59 -10.59; Al 0.00 0.23 -11.51; Al 0.00 0.98 11.50; Al -2.02 3.10 10.96; Al 2.03 3.10 10.96; Al 0.00 5.04 10.92; Ni 0.00 4.95 -11.11; Al -4.05 0.23 -11.50; Al 4.05 0.23 -11.50; Al -4.05 0.98 11.50; Al 4.05 0.98 11.50; Ni 2.02 1.52 -12.01; Ni -2.02 1.52 -12.01; Ni 0.00 -1.20 12.48; Ni 0.00 -4.56 -12.01; Al 0.00 2.97 -12.54; Ni 0.00 3.21 12.54; Ni 0.00 -1.71 -12.88; Ni -2.02 -2.86 12.54; Ni 2.03 -2.86 12.54; Al -2.02 -3.11 -12.54; Al 2.03 -3.11 -12.54; Ni -4.05 -1.20 12.48; Ni 4.05 -1.20 12.48; Ni -4.05 -1.71 -12.88; Ni 4.05 -1.71 -12.88; Al -2.02 2.28 13.47; Al 2.03 2.28 13.47; Ni 0.00 0.90 -13.80; Al -2.02 -0.56 -13.80; Al 2.03 -0.56 -13.80; Al 0.00 -3.79 13.47; Ni -4.05 0.90 -13.80; Ni 4.05 0.90 -13.80; Al 0.00 5.51 -13.80"}, "run_times": ["relaxations with the learned potential PET-MAD, which propose the guest's sites, 3 runs (128 to 168 atoms): 38 to 195 s each on 16 vCPUs (AMD EPYC, Intel Xeon).", "r²SCAN relaxation, 10 runs (128 to 168 atoms): 86 to 242 s each on 8 vCPUs (AMD EPYC).", "r²SCAN single point, with a search for lower electronic states, in the DFT code, 3 runs (128 to 168 atoms): 30 to 73 s each on one H200.", "r²SCAN single point, with a search for lower electronic states, in the DFT code, 8 runs (128 to 168 atoms): 217 to 731 s each on 16 vCPUs (AMD EPYC).", "PBEsol stresses of the perfect crystal, for its lattice, in the DFT code (2 atoms): 5 s on 16 vCPUs (AMD EPYC).", "PBEsol single point, with a search for lower electronic states, in the DFT code, 2 runs (128 atoms): 56 to 64 s each on 16 vCPUs (AMD EPYC).", "RPBE stresses of the perfect crystal, for its lattice, in the DFT code (2 atoms): 7 s on 16 vCPUs (AMD EPYC).", "RPBE single point, with a search for lower electronic states, in the DFT code, 2 runs (128 atoms): 63 to 88 s each on 16 vCPUs (AMD EPYC).", "PBEsol single point, with a search for lower electronic states, in the DFT code, 5 runs (168 atoms): 20 to 29 s each on one H200.", "RPBE single point, with a search for lower electronic states, in the DFT code, 4 runs (168 atoms): 20 to 36 s each on one H200.", "r²SCAN relaxation, 6 runs (168 atoms): 12 to 18 s each on one H200.", "r²SCAN single point, with a search for lower electronic states, in the DFT code (168 atoms): 75 s on one H100.", "RPBE single point, with a search for lower electronic states, in the DFT code (168 atoms): 28 s on one H100."]}